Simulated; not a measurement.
{"formula": "Hf4NbC4", "space_group": "I4/m", "property": "surface energy and work function", "of": {"face": "(1 0 1)", "termination": "Hf, with C at 0.37 Å, Hf at 0.78 Å and C at 1.15 Å beneath it as cut"}, "method": {"name": "r²SCAN on a slab", "program": "dft", "known_error": "In our r²SCAN tests, work functions were 0.2 eV too low on average and up to 0.7 (37 faces of 16 crystals), and five elements' mean surface energies within 21% of measurement; compounds' are untested."}, "notes": ["The surface stress is rough: in our test on one face of a metal, it went from 0.8 to 1.9 N/m with the mesh and the thickness.", "The cut breaks 28.8 Hf–Hf (3.19 to 3.37 Å), 19.2 Hf–C (2.32 to 2.38 Å) and 12.8 Hf–Nb (3.32 Å) bonds per nm², for the two new faces together.", "The slab is bare and stoichiometric. A learned potential (PET-OMat) chose its cut and starting positions, from which r²SCAN relaxed it. A reconstruction may have been missed, and no other thickness was tried.", "The values leave out spin–orbit coupling."], "structure": {"cell": {"a": 7.261, "c": 4.625}, "sites": [["Hf", "8h", 0.1907, 0.3912, 0], ["Nb", "2a", 0, 0, 0], ["C", "8h", 0.0963, 0.7048, 0]], "relaxed_in": "r²SCAN", "starting_structure": "a calculated one from the Alexandria database", "slab": {"atoms": 27, "thickness_A": 11.7, "surface_cell": {"a": 5.63, "b": 5.63, "gamma": 80.3}}}, "values": {"surface_energy_J_per_m2": 2.6, "work_function_eV": 3.0, "tensile_surface_stress_averaged_over_directions_N_per_m": 1.0, "outer_atoms_move_out_from_slab_middle_A": {"Hf": -0.15}}, "ground_state": {"method": "r²SCAN", "program": "dft", "energy_above_hull_meV_per_atom": 70, "magnetic_order": "none"}, "run_times": {"this_property": ["The learned potential PET-OMat, first guess at the structure, which DFT may not use (9 atoms): 10 s on 4 vCPUs (AMD EPYC).", "The learned potential PET-OMat, screening and relaxations of candidate slabs, 3 runs (at most 112 atoms): from 39 s (1 face) to 3.2 min (14 faces) on 16 vCPUs (AMD EPYC), summing to 5.3 min.", "r²SCAN relaxation in a fixed cell (45 atoms, 25 k-points, cell with vacuum, 6 steps): 58 s on 4 vCPUs (AMD EPYC 9R45).", "r²SCAN relaxation in a fixed cell, 3 runs (cell with vacuum): from 65 s (27 atoms, 49 k-points, 6 steps) to 2.4 min (54 atoms, 35 k-points, 6 steps) on 16 vCPUs (Intel Xeon), summing to 4.7 min.", "r²SCAN single point, 2 runs: 2.4 min (45 atoms, 64 k-points, cell with vacuum) and 6.4 min (9 atoms, 1,856 k-points) on 4 vCPUs (Intel Xeon).", "r²SCAN single point, 6 runs: from 23 s (9 atoms, 1,872 k-points) to 3.0 min (54 atoms, 70 k-points, cell with vacuum) on 16 vCPUs, summing to 8.8 min.", "Together these used 5.7 vCPU-hours.", "These runs were for 4 cuts of its faces together."]}}